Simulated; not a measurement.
{"formula": "La2CoGe", "space_group": "P2_1/m", "property": "plasma frequency and Fermi velocity", "method": {"name": "r²SCAN", "program": "The DFT code and BoltzTraP2 26.3.1", "known_error": "In our tests on 28 metals, its plasma frequencies missed the measured ones by 13% in the median and were mostly too high, most of all in the magnets Fe and FeSn, at 1.7 and 2.6 times the measured."}, "notes": ["BoltzTraP2 interpolated the bands from 2032 irreducible k-points. The sums over the Fermi surface are at 300 K, without spin–orbit coupling. The plasma frequency is Drude's, unscreened. All electrons are taken to have one mean free path λ, which isn't calculated. Correlations that make electrons heavier are left out.", "These are the figures of the magnetic order that is given, and can change much with that order.", "The remaining notes are on the crystal's structure and ground state.", "r²SCAN puts the magnetic metals Cr, Fe and Co too low in energy beside many of their compounds, so one that has been made can seem unstable, most of all where that element is among its competing phases.", "r²SCAN can give a metal moments that are too large, or that the real one lacks, and can choose the wrong order."], "caution": "The crystal's structure or ground state is in some doubt; see the notes after the results.", "values": {"plasma_frequency_eV": 1.88, "rms_fermi_velocity_1e5_m_per_s": 2.29, "resistivity_times_mean_free_path_1e-16_ohm_m2": 36.9, "lowest_plasma_frequency_eV": 1.56, "highest_plasma_frequency_eV": 2.08, "resistivity_times_mean_free_path_along_best_axis_1e-16_ohm_m2": 31.8, "resistivity_times_mean_free_path_along_worst_axis_1e-16_ohm_m2": 51.5}, "structure": {"cell": {"a": 6.152, "b": 4.292, "c": 8.437, "beta": 111.31}, "sites": [["La", "2e", 0.1935, 0.25, 0.4178], ["La", "2e", 0.7108, 0.25, 0.9402], ["Co", "2e", 0.1586, 0.25, 0.7798], ["Ge", "2e", 0.6413, 0.25, 0.2928]], "relaxed_in": "r²SCAN", "starting_structure": "a guess, made by putting other elements into a known structure and scaling its cell"}, "ground_state": {"method": "r²SCAN", "program": "dft", "energy_above_hull_meV_per_atom": 170, "magnetic_order": "antiferromagnetic", "kind_of_order_is_decided_in_this_method": false}, "notes_on_the_results": {"notes": ["The plasma frequency is 2.08 eV at 3° from the normal to the ab plane, 1.96 along b and 1.56 at 3° from a, with a root mean square of 1.88. On their own k-mesh, these sums have 0.67 states per eV and atom at the Fermi level.", "The resistivity times λ is 31.8 × 10⁻¹⁶ Ω m² at 4° from the normal to the ab plane, 32.8 along b and 51.5 at 4° from a, with a harmonic mean of 36.9.", "The remaining notes are on the crystal's structure and ground state.", "Started from a learned potential's guess instead, DFT relaxes the crystal into another form, with space group P2_1/m and 25.95 Å³ per atom, which is 9 meV per atom lower, and which the energy above the hull doesn't count.", "A non-collinear magnetic order, of which none was calculated, is likely to be lower."]}, "run_times": {"this_property": ["r²SCAN single point with band energies, 9 runs (8 atoms, 420 k-points, spin-polarised): from 52 s (bands at 104 k-points) to 2.0 min (bands at 712 k-points) on 16 vCPUs (AMD EPYC), summing to 13 min.", "BoltzTraP2, band interpolation and Boltzmann transport, 4 runs (8 atoms): from 6 s (12 bands, 104 irreducible k-points) to 30 s (12 bands, 2,032 irreducible k-points) on 4 vCPUs (AMD EPYC), summing to 49 s.", "Together these used 3.4 vCPU-hours."]}}